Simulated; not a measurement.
{"formula": "Na3NpO4", "space_group": "Fmmm", "property": "magnetic ground state among collinear orders", "method": {"name": "r²SCAN+U (U = 1 eV on Np)", "program": "dft", "known_error": "Our tests don't give its error for the magnetic order of a compound of Np or Pu, and it can choose the wrong order, or give one to a crystal that really has none."}, "notes": ["The moments are spins alone, and a site's is that within a sphere whose radius is about 0.4 of its atom's shortest bond.", "A label such as O3 counts that element's sites, in the structure's order.", "The values with spin–orbit coupling rest on a further run, with no atom moved and the spins started along c. All the others leave it out.", "The moments on neptunium are the spins alone, without the orbital moment, which opposes the spin and is usually as large or larger. The real moments on neptunium, and their order, may be quite different, or they may vanish.", "With spin–orbit coupling a gap in r²SCAN+U is usually too narrow, so it needn't be nearer the real one than the gap without."], "caution": "Some of these results are doubtful; see the notes after them.", "values": {"magnetic_order": "antiferromagnetic", "kind_of_order_is_decided_in_this_method": true, "net_moment_μB_per_formula_unit": 0.0, "site_moments_μB": {"Np": [1.72, -1.72], "O3": [0.09, -0.09]}, "with_spin_orbit": {"sizes_of_spin_moments_μB": {"Np": 1.59}}, "without_it_on_the_same_k_points": {"sizes_of_spin_moments_μB": {"Np": 1.72}}, "list_of_orders": [{"order": "the ground state's order (spins opposed in none of the Np–Np pairs at 3.51 Å, all at 4.60 Å, all at 5.72 Å and none at 5.78 Å)", "energy_meV_per_magnetic_atom": -1.8}, {"order": "spins opposed in none of the Np–Np pairs at 3.51 Å, all at 4.60 Å, none at 5.72 Å and all at 5.78 Å", "energy_meV_per_magnetic_atom": -1.6}, {"order": "spins opposed in none of the Np–Np pairs at 3.51 Å, half at 4.60 Å, half at 5.72 Å and none at 5.78 Å", "energy_meV_per_magnetic_atom": -0.6}, {"order": "spins opposed in none of the Np–Np pairs at 3.51 Å, half at 4.60 Å, half at 5.72 Å and all at 5.78 Å", "energy_meV_per_magnetic_atom": -0.6}, {"order": "parallel spins", "energy_meV_per_magnetic_atom": 0}]}, "structure": {"cell": {"a": 6.661, "b": 9.509, "c": 13.371}, "sites": [["Na", "8e", 0.25, 0.25, 0], ["Na", "8f", 0.25, 0.25, 0.25], ["Na", "8i", 0, 0, 0.117], ["Np", "8i", 0, 0, 0.3687], ["O", "8d", 0.25, 0, 0.25], ["O", "8g", 0.2776, 0, 0], ["O", "16m", 0, 0.2072, 0.3724]], "relaxed_in": "r²SCAN+U (U = 1 eV on Np)", "starting_structure": "a measured one from the Crystallography Open Database"}, "ground_state": {"method": "r²SCAN+U", "program": "dft", "energy_above_hull_meV_per_atom": 0}, "notes_on_the_results": {"notes": ["By their coarse meshes of k-points, the list's energies can be several meV off.", "Spins are parallel out to 3.51 Å, and opposed in all of the Np–Np pairs at 4.60 Å and in all at 5.72 Å. The spins form alternating (110) layers, 2.7 Å apart. The pairs that O bridges at over 140° are Np–O–Np at 4.60 Å (180°), all opposed.", "This is the lowest state found from 13 collinear starts. The list's distances and energies, per Np, are from rougher runs with fewer k-points, on the structure relaxed from parallel spins. With the two compared states relaxed and with the full k-points, this state lies 1.8 meV per Np below parallel spins. The list leaves out further states, from +0.7 up.", "An order of the f orbitals strains the crystal by up to 0.4%, which is averaged out in the structure that is given.", "The electrons with a U may settle in several states, and this is the lowest that a search found in this cell. The orbitals with a U have less symmetry than the starting structure, and the atoms were free to follow. A run that starts from free atoms' orbitals, with high parallel spins, ends instead in another insulating state. That lies 22 meV per atom above the lowest state that a search of the orbitals finds, with both on a starting guess that a learned potential had relaxed and DFT hadn't.", "The ground state's band edges weren't searched for again with spin–orbit coupling, so its gap with that may be too wide."]}}